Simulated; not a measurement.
{"material": "amorphous Ge₂₂Se₆₆S₇Te₅", "family": "selector and phase-change alloys", "design": {"base": "Se", "second": "Te", "second_percent": 5, "third": "Ge", "third_percent": 22, "fourth": "S", "fourth_percent": 7}, "nominal_atomic_percent": {"Ge": 22.0, "S": 7.0, "Se": 66.0, "Te": 5.0}, "method": "One cell of this glass, which learned potentials quenched from the melt and DFT then relaxed. One cell's values scatter about the glass's. The melts were cooled under a load, which was chosen to bring six trial glasses near their measured densities. So fast a quench leaves more disorder than a real glass has, and the composition may really crystallise or unmix. VASP then calculated the cells in r²SCAN+rVV10 at one k-point, without spin. A cell counts as relaxed if no force is over 0.15 eV/Å. A learned potential proposes how the ions follow a strain or a field, and directions in which it slides are pinned. That can leave one cell's modulus a fifth too high. The moduli are Voigt's averages, an upper bound. Neighbours are counted within 0.4 Å of the sum of their covalent radii but not across four-membered rings, and their means are over the atoms. The mean bond length averages each kind of bond's median. The formation energy is from the elements' crystals and molecules, whose runs had their own cutoff and k-meshes, with no correction. The electrons' responses are plain r²SCAN's. The spectrum is of independent electrons on a finer mesh, with the empty bands raised by HSE06's shift. Tauc's line is fitted where α is 100,000 to 400,000 per cm. The index is at 1550 nm, from that spectrum alone. The index leaves out the defects' absorption, below the Tauc gap or under 0.25 eV in r²SCAN. A nearly gapless cell's index can be a fifth from the others'.", "check_against_measurements": {"summary": "Against measurements on chalcogenide films and glasses, this method's mean error, and its root-mean-square error in a change, were: density 3% low and 4% (32 cases, and 1 with no value); Young's modulus 14% low and 20% (32 cases); index 7% high and 11% (18 cases); dielectric constant κ 4% high and 24% (8 cases, and 2 with no value); Tauc gap 22% low and 29% (27 cases). Over amorphous materials of all sorts, they were 1% high and 2% for 50 bond lengths, and 1% high and 13% for 53 coordination numbers. Between like materials the Tauc gap did no better than predicting no change. There were too few cases to judge dielectric constant κ. No formation energy or thermal conductivity was compared.", "properties": {"density": {"bar": "met", "least_change_taken_as_resolved": "10%"}, "Young's modulus": {"bar": "missed, with an error in a change of 20%, against a bar of 13% and 44% for predicting no change", "least_change_taken_as_resolved": "22%"}, "refractive index": {"bar": "missed, with an error in a change of 11%, against a bar of 3.5% and 22% for predicting no change", "least_change_taken_as_resolved": "13%"}, "mean bond length": {"bar": "missed, with an error in a change of 2.7% among films, against a bar of 2% and 22% for predicting no change", "least_change_taken_as_resolved": "4%"}, "mean coordination number": {"bar": "missed, with an error in a change of 13% (15% among films), against a bar of 10% and 69% for predicting no change", "least_change_taken_as_resolved": "17%"}}, "failed": {"Tauc gap, between like materials": "an error in a change of 29%, against a bar of 9% and 24% for predicting no change"}}, "atoms_in_the_cell": {"Ge": 22, "S": 7, "Se": 66, "Te": 5}, "density_g_per_cm3": 4.104, "youngs_modulus_gpa": 14.521, "mean_coordination": 2.44, "mean_bond_length_angstrom": 2.374, "formation_energy_ev_per_atom": -0.126, "static_dielectric_constant": 7.661, "refractive_index": 2.494, "tauc_gap_ev": 1.716, "bulk_modulus_gpa": 12.791, "shear_modulus_gpa": 5.539, "electronic_dielectric_constant": 6.23, "hse06_gap_between_levels_at_gamma_ev": 1.393, "failures": [], "structure_from_the_learned_potential": {"cubic_cell_side_angstrom": 14.673, "positions_angstrom": {"Ge": [[12.282, 6.495, 3.488], [5.195, 7.339, 11.277], [13.254, 8.12, 0.423], [3.464, 3.092, 0.73], [9.467, 12.82, 0.109], [6.315, 11.554, 5.305], [2.734, 11.184, 5.164], [5.374, 1.328, 10.962], [2.399, 7.167, 10.278], [3.607, 12.894, 11.228], [0.995, 8.48, 13.315], [6.666, 12.674, 12.656], [0.33, 13.478, 5.548], [11.985, 10.822, 9.033], [9.338, 11.411, 6.533], [10.411, 5.9, 0.605], [0.325, 1.071, 0.075], [1.11, 11.657, 8.566], [13.684, 14.329, 2.422], [7.904, 5.724, 3.132], [8.9, 13.192, 3.553], [4.995, 3.926, 3.536]], "S": [[11.874, 4.927, 1.97], [3.908, 2.455, 12.167], [6.803, 13.491, 4.306], [8.049, 10.171, 5.195], [8.849, 7.097, 1.652], [3.409, 4.764, 2.2], [3.966, 8.76, 10.059]], "Se": [[5.271, 7.029, 0.206], [3.978, 2.829, 7.372], [0.518, 13.838, 7.893], [12.401, 5.477, 10.221], [12.896, 1.471, 1.108], [13.883, 11.457, 4.847], [1.536, 7.378, 6.701], [2.297, 5.836, 8.31], [14.014, 10.055, 13.992], [1.583, 11.7, 10.896], [7.882, 1.834, 6.032], [9.814, 8.321, 10.586], [3.859, 8.825, 0.889], [3.582, 13.695, 13.505], [13.623, 0.483, 4.665], [11.834, 12.708, 14.479], [13.078, 1.666, 7.739], [1.302, 3.213, 14.428], [12.495, 12.295, 2.032], [5.298, 5.307, 5.412], [3.712, 0.094, 9.756], [9.357, 4.093, 14.162], [0.293, 14.333, 12.819], [6.507, 8.006, 13.189], [13.579, 0.824, 11.321], [9.356, 4.953, 4.845], [3.482, 5.822, 11.88], [6.143, 7.044, 4.029], [8.835, 11.449, 1.94], [5.276, 12.449, 14.558], [13.972, 6.866, 6.418], [9.374, 2.593, 7.835], [0.185, 3.149, 7.954], [5.517, 11.518, 10.955], [10.776, 9.726, 7.303], [6.784, 6.545, 9.706], [11.482, 13.162, 8.832], [0.519, 6.759, 0.214], [4.25, 1.723, 4.027], [1.856, 2.65, 6.241], [4.658, 10.341, 4.119], [10.557, 6.933, 5.096], [2.985, 10.669, 7.476], [14.112, 10.038, 8.279], [10.543, 12.988, 5.252], [5.13, 3.472, 13.713], [11.421, 7.392, 13.774], [14.058, 5.38, 4.579], [4.421, 1.148, 1.758], [6.604, 2.778, 9.497], [9.636, 0.577, 2.668], [6.992, 3.723, 2.24], [11.36, 3.043, 6.677], [1.274, 14.285, 1.662], [7.234, 0.215, 11.967], [11.524, 9.819, 11.169], [3.126, 9.554, 13.5], [0.957, 10.037, 4.107], [11.242, 3.461, 10.6], [10.895, 6.849, 9.101], [5.872, 11.826, 7.633], [2.544, 13.481, 4.708], [12.662, 8.674, 2.643], [8.058, 12.639, 8.126], [0.344, 7.985, 11.077], [8.766, 11.652, 12.817]], "Te": [[11.395, 2.941, 13.07], [11.363, 14.212, 11.149], [8.403, 0.51, 0.419], [5.82, 0.87, 7.164], [7.518, 4.607, 11.145]]}}, "structure_relaxed_by_dft": {"cubic_cell_side_angstrom": 14.588, "positions_angstrom": {"Ge": [[12.176, 6.383, 3.517], [5.195, 7.314, 11.227], [13.187, 8.055, 0.446], [3.46, 3.057, 0.717], [9.458, 12.75, 0.083], [6.266, 11.508, 5.246], [2.694, 11.143, 5.151], [5.352, 1.327, 10.839], [2.4, 7.148, 10.179], [3.569, 12.825, 11.189], [1.027, 8.426, 13.24], [6.663, 12.627, 12.559], [0.291, 13.454, 5.57], [11.936, 10.772, 8.938], [9.292, 11.339, 6.484], [10.263, 5.901, 0.632], [0.367, 1.035, 0.074], [1.13, 11.564, 8.523], [13.618, 14.25, 2.443], [7.775, 5.77, 3.153], [8.871, 13.153, 3.509], [4.927, 3.901, 3.539]], "S": [[11.668, 4.836, 2.003], [3.926, 2.455, 12.09], [6.757, 13.435, 4.23], [7.993, 10.102, 5.153], [8.77, 7.16, 1.717], [3.309, 4.712, 2.211], [3.948, 8.773, 10.032]], "Se": [[5.191, 6.877, 0.194], [3.92, 2.826, 7.256], [0.471, 13.752, 7.935], [12.306, 5.468, 10.161], [12.825, 1.43, 1.062], [13.759, 11.459, 4.798], [1.472, 7.376, 6.618], [2.389, 5.866, 8.179], [13.941, 9.987, 13.905], [1.571, 11.574, 10.853], [7.875, 1.66, 6.024], [9.738, 8.302, 10.482], [3.901, 8.741, 0.912], [3.563, 13.645, 13.458], [13.507, 0.556, 4.675], [11.817, 12.637, 14.37], [12.976, 1.662, 7.734], [1.319, 3.169, 14.262], [12.497, 12.184, 2.004], [5.224, 5.275, 5.433], [3.624, 0.095, 9.691], [9.181, 4.124, 14.075], [0.37, 14.196, 12.737], [6.536, 7.834, 13.154], [13.578, 0.797, 11.242], [9.165, 4.964, 4.909], [3.479, 5.772, 11.762], [5.986, 7.055, 4.046], [8.841, 11.387, 1.928], [5.282, 12.39, 14.464], [13.854, 6.675, 6.444], [9.332, 2.613, 7.814], [0.206, 3.115, 7.915], [5.482, 11.455, 10.891], [10.753, 9.649, 7.207], [6.751, 6.566, 9.597], [11.397, 13.108, 8.774], [0.548, 6.7, 0.223], [4.239, 1.676, 4.009], [1.82, 2.62, 6.138], [4.589, 10.325, 4.039], [10.489, 6.858, 5.169], [3.016, 10.578, 7.44], [14.054, 9.968, 8.153], [10.494, 12.952, 5.229], [5.16, 3.466, 13.638], [11.339, 7.345, 13.712], [13.96, 5.237, 4.571], [4.443, 1.119, 1.734], [6.611, 2.773, 9.373], [9.574, 0.639, 2.625], [6.915, 3.761, 2.212], [11.291, 3.051, 6.606], [1.314, 14.234, 1.732], [7.244, 0.235, 11.818], [11.516, 9.72, 11.058], [3.143, 9.522, 13.458], [0.91, 9.987, 4.123], [11.188, 3.437, 10.573], [10.774, 6.771, 8.998], [5.832, 11.779, 7.576], [2.525, 13.459, 4.779], [12.558, 8.572, 2.669], [8.04, 12.554, 8.097], [0.34, 7.937, 10.996], [8.75, 11.565, 12.716]], "Te": [[11.244, 2.981, 13.055], [11.37, 14.087, 11.119], [8.362, 0.512, 0.364], [5.77, 0.795, 7.123], [7.538, 4.615, 10.986]]}}, "run_times": ["melt and quench on a learned NEP in LAMMPS, and an anneal on PET-MAD-S 1.6, 6 runs (100 atoms): 722 to 1,755 s each on 4 vCPUs (AMD EPYC, Intel Xeon).", "r²SCAN+rVV10 relaxation in VASP, 6 runs (100 atoms): 375 to 1,926 s each on 16 vCPUs (AMD EPYC, Intel Xeon).", "r²SCAN response to a field in VASP, 3 runs (100 atoms): 1,198 to 2,534 s each on 16 vCPUs (AMD EPYC, Intel Xeon).", "r²SCAN+rVV10 force constants in VASP, 3 runs (100 atoms): 654 to 1,152 s each on 16 vCPUs (AMD EPYC, Intel Xeon).", "r²SCAN+rVV10 elastic constants in VASP, 6 runs (100 atoms): 1,204 to 1,800 s each on 16 vCPUs (AMD EPYC).", "HSE06 levels in VASP, 4 runs (100 atoms): 171 to 245 s each on 16 vCPUs (AMD EPYC).", "r²SCAN optical spectrum in VASP, 4 runs (100 atoms): 546 to 782 s each on 16 vCPUs (AMD EPYC, Intel Xeon).", "r²SCAN response to a field in VASP, with no result: 11,176 s on 16 vCPUs (AMD EPYC)."]}